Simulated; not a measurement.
{"formula": "Ca2AuGa3", "space_group": "Fmmm", "property": "Mössbauer parameters", "of": {"nucleus": "197Au"}, "method": {"name": "r²SCAN", "program": "dft", "known_error": "Those of linear gold(I) were 11 to 38% too small, and those of square-planar gold(III) up to 1.9 mm/s off, most of all where the measured one is near zero."}, "notes": ["Spin–orbit coupling is left out, which can move the gradients at and beside Au. In our tests it moved some heavy elements' by next to nothing, and Bi's in Bi₂Se₃ by over half.", "The line was fitted to shifts from −1.47 to +2.45 mm/s, so one outside that range may be further off."], "caution": "The crystal's structure or ground state is in some doubt; see the notes after the results.", "values": {"sites": {"Au": {"isomer_shift_mm_per_s": null, "quadrupole_splitting_mm_per_s": 4.35, "Vzz_1e21_V_per_m2": 41.0, "asymmetry": 0.05, "Vzz_axis": "along a"}}}, "structure": {"cell": {"a": 7.449, "b": 8.957, "c": 15.54}, "sites": [["Ca", "8f", 0.25, 0.25, 0.25], ["Ca", "8g", 0.2424, 0, 0], ["Au", "8i", 0, 0, 0.1676], ["Ga", "8i", 0, 0, 0.3349], ["Ga", "16m", 0, 0.2479, 0.4172]], "relaxed_in": "r²SCAN", "starting_structure": "a calculated one from the Alexandria database"}, "ground_state": {"method": "r²SCAN", "program": "dft", "energy_above_hull_meV_per_atom": 26, "magnetic_order": "none"}, "notes_on_the_results": {"notes": ["The parameters are for atoms at rest. Velocities are for the γ ray of 77.3 keV. The splitting has the sign of eQVzz, for the ground level's tabulated quadrupole moment Q of +547 mb (Stone, IAEA, INDC(NDS)-0833, 2021).", "At Au the isomer shift comes out as +4.39 mm/s.", "By Löwdin's projections in the DFT code, Au's d orbitals hold 9.60 electrons, and dxy + dx²−y² − (dxz + dyz)/2 − dz² is −0.07, with z along the axis of Vzz. These counts move charge from anions to cations, so they compare only between sites with like neighbours, and to about 0.03 electron. A positive imbalance makes Vzz more positive, but uneven p orbitals, which aren't counted, often outweigh it.", "The isomer shift is against a source in Pt, from the density at the nucleus by a straight line that is fitted to the measured shifts of 12 sites. It misses those by nearly a fifth of their range, so the shift isn't given as a value.", "The remaining notes are on the crystal's structure and ground state.", "Another structure of this formula, one built by analogy with a form of Ca₂ZnGa₃, in space group Cm, lies 20 meV per atom below the crystal."]}, "run_times": {"this_property": ["r²SCAN single point with electric field gradients (12 atoms, 720 k-points): 96 s on 4 vCPUs (Intel Xeon).", "r²SCAN single point with electric field gradients on a coarser k-mesh as a check (12 atoms, 400 k-points): 53 s on 4 vCPUs (Intel Xeon).", "r²SCAN single point (12 atoms, 400 k-points): 13 s on 16 vCPUs (AMD EPYC).", "Together these used 13 vCPU-minutes."]}}